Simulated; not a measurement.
{"formula": "RhF4", "space_group": "Cmmm", "property": "refractive index and optical absorption", "method": {"name": "r²SCAN+rVV10 by independent particles, moved to HSE06's gap, without excitons, local fields, phonons or spin–orbit coupling", "program": "dft", "known_error": "We have no test on magnets, and in our tests on 54 other crystals with direct gaps over 1.2 eV, it missed the refractive index measured below the gap by 3% on average."}, "notes": ["The onsets share the error of HSE06's gap. In our one test on a magnet of a 4d or 5d metal HSE06's gap was about 2 eV wider than the measured one, and in 44 magnetic insulators of 3d metals it missed by 0.7 eV on average.", "The remaining notes are on the crystal's structure and ground state.", "Without a U, the gap in r²SCAN+rVV10 of a compound with moments on an open d shell can be several times too narrow.", "r²SCAN+rVV10 can choose the wrong magnetic order, or give one to a crystal that really has none."], "caution": "Some of these results are doubtful; see the notes after them.", "values": {"refractive_index_at_long_wavelengths": 1.94, "electronic_permittivity": 3.76, "refractive_index_at_589_nm": 2.1, "refractive_index_at_589_nm_by_polarisation": {"along a": 1.85, "along b": 2.34, "along c": 2.08}, "birefringence_at_long_wavelengths": 0.443, "birefringence_at_589_nm": 0.485, "abbe_number": null, "onset_of_direct_absorption_at_1_per_μm_eV": 2.46, "onset_above_band_gap_eV": 0.47, "onset_of_direct_absorption_at_10_per_μm_eV": 2.55, "direct_absorption_at_589_nm_per_μm": 0.46, "efficiency_of_an_ideal_solar_cell_0.5_μm_thick_by_direct_absorption_percent": 13.4}, "structure": {"cell": {"a": 5.705, "b": 7.029, "c": 3.063}, "sites": [["Rh", "2a", 0, 0, 0], ["F", "4h", 0.2175, 0, 0.5], ["F", "4i", 0, 0.2644, 0]], "relaxed_in": "r²SCAN+rVV10", "starting_structure": "a calculated one from the Open Quantum Materials Database"}, "ground_state": {"method": "r²SCAN+rVV10", "program": "dft", "energy_above_hull_meV_per_atom": 63, "magnetic_order": "antiferromagnetic"}, "notes_on_the_results": {"notes": ["Every transition is moved up by 1.80 eV, which makes the least direct gap 2.07 eV, as in HSE06. The band gap in HSE06 is 1.98 eV, and without phonons nothing is absorbed between the two.", "The transition across r²SCAN+rVV10's least direct gap is forbidden or nearly so: its Kane energy 2|p|²/m is under 0.01 eV. No transition at that point up to 3.0 eV higher has a mean Kane energy of 1 eV.", "Direct absorption that is under 1 per μm, but can still matter in a thick piece, begins at the least direct gap of 2.07 eV.", "Some polarisation reaches 1 per μm at 2.11 eV, and at 2.50 eV all of them do, a spread of 0.39 eV. By axis, it is first reached at 2.11 eV along a, 2.49 eV along b and 2.13 eV along c. In between, the strongest absorption falls back to 0.56 per μm, at 2.41 eV.", "Up to 9 eV, the mean ε₂, smoothed by 0.1 eV, has 7 peaks, of which the lowest in energy and the most prominent are 1.2 at 2.6 eV, 4.3 at 4.5 eV, 2.0 at 6.1 eV and 7.8 at 8.3 eV.", "Light of 589 nm lies above the direct gap, so the index there is the real part of a complex one, which we haven't tested and which can change fast with the wavelength. The mean index rises by 0.3160 from 656 to 486 nm, for an Abbe number of 3.5, which doesn't count, since the crystal absorbs at or near those wavelengths.", "Sunlight (AM1.5G) offers 14.9 mA/cm² above the band gap of 1.98 eV, of which a film 500 nm thick on a mirror, with no reflection at its front, absorbs 8.7 by direct transitions. With only the radiative loss of a perfect absorber with that gap, a film's efficiency would be 13.4%. That is as uncertain as the absorption near the edge.", "The shift exceeds the gap that it corrects, so the strength of the absorption near the edge is uncertain. Where that absorption is strong, the index is uncertain too, even at long wavelengths. In a magnet one shift for all transitions is crude, and those within an ion's own shell, which colour many such crystals, are missing. Local fields would lower the index and the absorption most for light polarised perpendicular to its chains.", "The remaining notes are on the crystal's structure and ground state.", "The crystal lies 63 meV per atom above another structure of this formula, one built by analogy with a form of IrF₄, in space group Fdd2.", "The ground state leaves out spin–orbit coupling, which is strong on Rh, and can change or remove the moments, and with them the order and any gap."]}, "run_times": {"this_property": ["HSE06 single point with band energies (10 atoms, 64 k-points, bands at 1 k-point, spin-polarised): 7 s on 16 vCPUs (AMD EPYC).", "r²SCAN+rVV10 single point with independent-particle optics (10 atoms, 768 k-points, 384-point k-mesh for the optics, 84 bands, k·p interpolation between the k-points, spin-polarised): 21 s on 16 vCPUs (AMD EPYC).", "r²SCAN+rVV10 single point with independent-particle optics (10 atoms, 768 k-points, 1 k-point for the optics, 23 empty bands, spin-polarised): 25 s on 16 vCPUs (Intel Xeon).", "Together these used 14 vCPU-minutes."]}}